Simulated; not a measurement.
{"formula": "CaY2IrO6", "space_group": "P2_1/c", "property": "Mössbauer parameters", "of": {"nucleus": "193Ir"}, "method": {"name": "r²SCAN", "program": "dft", "known_error": "These runs use the DFT code's usual PAW data, as the ground state did."}, "notes": ["The hyperfine field rests on the calculated magnetic order, leaves out its orbital and dipolar parts, which can be as large, and isn't given as a value. It has hardly been tested at this nucleus, and may be several times off.", "Spin–orbit coupling is left out, which can move the gradients at and beside Ir. In our tests it moved some heavy elements' by next to nothing, and Bi's in Bi₂Se₃ by over half.", "The gradients are those of the magnetic state, whose order, uneven filling of the orbitals or slight distortion can give a site a gradient or an asymmetry that the structure's symmetry forbids.", "The gradient at Ir depends on how its open d shell is filled, which spin–orbit coupling, left out here, can change. In our tests on four salts of Fe with nearly degenerate d orbitals, the splittings were mostly 1.6 to 3 times too large.", "The remaining notes are on the crystal's structure and ground state.", "The magnetic orders were compared without spin–orbit coupling, which is strong on Ir, and can change which is lowest.", "r²SCAN can choose the wrong magnetic order, or give one to a crystal that really has none."], "caution": "The crystal's structure or ground state is in some doubt; see the notes after the results.", "values": {"sites": {"Ir": {"isomer_shift_mm_per_s": -1.09, "quadrupole_splitting_mm_per_s": -5.16, "Vzz_1e21_V_per_m2": -33.0, "asymmetry": 0.3, "contact_hyperfine_field_T": null}}}, "structure": {"cell": {"a": 5.459, "b": 5.807, "c": 9.692, "beta": 124.71}, "sites": [["Y", "4e", 0.2271, 0.0668, 0.7453], ["Ca", "2a", 0, 0, 0], ["Ir", "2d", 0.5, 0, 0.5], ["O", "4e", 0.1382, 0.1735, 0.4419], ["O", "4e", 0.259, 0.7077, 0.4232], ["O", "4e", 0.4094, 0.0745, 0.2667]], "relaxed_in": "r²SCAN", "starting_structure": "a guess, made by putting other elements into a known structure and scaling its cell"}, "ground_state": {"method": "r²SCAN", "program": "dft", "energy_above_hull_meV_per_atom": 95, "magnetic_order": "antiferromagnetic", "kind_of_order_is_decided_in_this_method": false}, "notes_on_the_results": {"notes": ["The parameters are for atoms at rest. Velocities are for the γ ray of 73 keV. The splitting has the sign of eQVzz, for the ground level's tabulated quadrupole moment Q of +751 mb (Stone, IAEA, INDC(NDS)-0833, 2021).", "At Ir the calculation gives a contact hyperfine field of size 34.9 T.", "By Löwdin's projections in the DFT code, Ir's d orbitals hold 7.01 electrons, and dxy + dx²−y² − (dxz + dyz)/2 − dz² is −0.57, with z along the axis of Vzz. These counts move charge from anions to cations, so they compare only between sites with like neighbours, and to about 0.03 electron. A positive imbalance makes Vzz more positive, but uneven p orbitals, which aren't counted, often outweigh it.", "The isomer shift is against Ir metal, from the density at the nucleus by a straight line that is fitted to the measured shifts of 7 sites. So few sites make the known error itself unsure, and five of them are complex ions, which we calculated in salts of our own choice.", "The remaining notes are on the crystal's structure and ground state.", "The crystal's relaxation moved far from the starting structure.", "The magnetic order is undecided, since the lowest states are too close to rank with confidence.", "The gap depends on the order: in r²SCAN and on the same k-points, another state, with a net moment of 1.0 μB per formula unit, has a gap that is 0.19 eV narrower.", "Without a U, the gap in r²SCAN of a compound with moments on an open d shell can be several times too narrow.", "We don't give the band gap with spin–orbit coupling, which is in doubt."]}, "run_times": {"this_property": ["r²SCAN single point with electric field gradients (40 atoms, 200 k-points, spin-polarised): 4.7 min on 16 vCPUs (Intel Xeon).", "r²SCAN single point (40 atoms, 200 k-points, spin-polarised): 3.3 min on 16 vCPUs (AMD EPYC).", "Together these used 2.1 vCPU-hours."]}}